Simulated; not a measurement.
{"film": "amorphous In–Ga–Zn oxide (In:Ga:Zn = 1:3:2)", "defect": "an oxygen vacancy", "series": "Oxygen vacancies in amorphous In–Ga–Zn oxide (In:Ga:Zn = 1:3:2), from site to site", "method": "Plane-wave PAW DFT in our DFT code, at the one k-point (¼, ¼, ¼) and at the film's own fixed lattice. r²SCAN found the structures, with the middle of a smooth cutoff at 330 eV in the searches and then at 540 eV. HSE06, DD-PBE0 and HISS are single points at those structures, at 510 eV. DD-PBE0 has 1/ε∞ = 0.294 of exact exchange, by the film's calculated ε∞, and HISS is a double range-separated hybrid. An even number of electrons was relaxed without spin, and then tested for a lower magnetic state in r²SCAN, but in the hybrids only at saddles with a narrow gap. \"HSE06, relaxed\" is no single point, but has each structure converged again in HSE06. At each charge DFT relaxed starting structures about the site, and for a full shell that stayed there a learned potential proposed more. The lowest form at the site was taken, which needn't be the lowest in the cell. Where hops were searched, it then settled, step by step, into any lower minimum that it reaches with its electrons kept, either over less than 0.2 eV or, if that minimum is no hop away, by a way no higher than its lowest hop. Values are for the settled form unless they say otherwise. A vacancy lies at that O site of the perfect film which is left over when all O are matched to those by the least movement, so it can move while trapped electrons stay on some of the same metals. An ionised one often settles at another site, and its main level then includes that move. Annealing, which wasn't done, would let an ionised one find lower sites and the glass close up further about it, and so raise its levels. A formation energy has the Fermi level at the conduction edge, counts O from ½O₂ and H from ½H₂ at rest, and has Kumagai and Oba's correction for a charge's images. A level (q/q′) is the Fermi level at which those charges tie. Levels are counted from the same method's conduction edge in the perfect cell, with its atoms at rest, so a negative one is in the gap and a positive one in the band. That edge is at Γ, from a 2×2×2 mesh. Electrons that spread over more than a quarter of the atoms are the band's, and give no value. Atoms' shares and charges, lengths and harmonic wavenumbers are r²SCAN's. A free energy adds the ideal gas and three modes for each atom that comes or goes, and no other change in the film's vibrations or edges. To see whether the glass itself had relaxed, each full shell's form was undone, with any missing O put back in the best of up to 25 holes. A form one hop away wasn't, and may include such a gain. It's the end of one of the lowest few hops, and others may end lower. In, Ga and Zn count as bonded to O within 2.65, 2.35 and 2.5 Å, and to H within 2.45, 2.2 and 2.25. A bond to O is broken or made if it passes that by 0.15 Å on both sides. Coordinates are in Å from the O, the vacant site, the H or the middle of two H.", "film's_making": "The film is modelled by 8 cubic, periodic and stoichiometric cells of 168 atoms, with no surface and no hydrogen of their own. A learned potential cooled each from a melt, at 10 K/ps from 1,900 to 700 K, at no pressure. r²SCAN relaxed the cells to zero pressure, though a cube keeps a shear stress of about 1 GPa, and aged them: it put a vacancy (neutral, and +2) or a proton at each O, or a hydride beside each metal atom, relaxed, undid that and relaxed again, and kept any form that was over 0.04 eV lower with no O–O or metal–metal bond. A wider search can still find lower ones. A sputtered or ALD film isn't made so, and its structure may differ.", "known_errors": "At 34 sites r²SCAN's search was repeated with twice the effort and another seed. Of their 60 forms, 49 kept their energy within 0.05 eV. Seven came out lower, by up to 0.4 eV (about 30% of r²SCAN's gap), and four higher, by up to 0.75. Forms in five compositions were relaxed again in cells eight times as large, in r²SCAN at the lower cutoff and with no new search. Some bare vacancies then gave their electrons to the band, and fell by 0.4 to 1.5 eV (30% of r²SCAN's gap or more), so the small cell can hold forms that a film wouldn't. They were all three neutral ones whose filled level lay within 0.3 eV of the conduction edge, three of 13 from there to 0.7, and seven of nine at +1 within 0.6, but none of 13 deeper forms. With electrons kept at the defect, 39 levels moved by 0.05 eV (root mean square; 4% of that gap), and 81 formation energies by 0.06, but 20 others, in which more than five atoms move over 0.5 Å, by 0.18 (15%). At the same structures, 16 r²SCAN levels differed in VASP by 0.04 eV, and 40 formation energies by 0.07 (root mean squares; 3 and 5% of the gap). From each method's conduction edge, 29 levels lay on average 0.57 eV higher in r²SCAN than in the RPA with G₀W₀'s edge, and 0.40 higher in HSE06 (19 and 14% of G₀W₀'s gap). DD-PBE0's and HISS's differed from the RPA's by 2 and 5% of it (root mean squares), though their gaps are 17% wider. Where the ionised vacancy barely stays at its site, how far it settles depends on the search. ", "lab_check": "We found no measured thermodynamic level or formation energy of this defect in an amorphous film, so those and their trends with composition are unchecked. In crystalline ZnO, each method makes the vacancy deep, with no stable +1 charge, as is observed. Its filled level's depth there was 32% (1.0 eV) less than its absorption peak's energy in HSE06, which misses our bar of 0.8 eV, and 9 to 11% less in DD-PBE0 and HISS. With no bar set, 53 neutral vacancies' filled levels in amorphous InGaZnO₄ were compared with the mean optical depths of states in two sorts of transistor, which were put down to vacancies only by comparison with DFT. On average HSE06's were 17 and 31% too shallow, DD-PBE0's 36 and 13% too deep, and HISS's within 15%. HSE06's gap of amorphous InGaZnO₄ is 21% under measured ones, and DD-PBE0's and HISS's are 8 to 9% over.", "cell": {"atoms": "In12 Ga36 Zn24 O96", "side_Å": 12.92, "film's_density_g/cm³": 5.48}, "site": "cell 4, site 157 (Ga3), an O that was chosen at random, apart from its cell's others", "that_O_in_the_perfect_film": {"its_metals_(and_how_many_O_each_has)": "Ga at 1.87 Å (4 O), Ga at 1.87 Å (4 O), Ga at 1.88 Å (4 O)", "Bader_charge_e": -1.33, "electron's_potential_energy_over_the_mean_at_O_eV": -0.64, "atoms_within_3.5_Å_xyz": "O 0.00 0.00 0.00; Ga -0.33 -1.82 -0.27; Ga -1.05 1.26 -0.90; Ga 0.86 0.41 1.62; O -0.38 -0.03 2.91; O -0.44 -2.03 -2.09; O -2.05 0.20 -2.12; O 2.50 -0.40 1.52; O -2.21 2.05 0.24; O 1.16 -2.79 0.30; O 0.05 2.39 -1.89; O -1.71 -2.42 0.77; O 1.63 2.11 1.58"}, "cell's_gap_eV": {"r²SCAN": 1.77, "HSE06": 2.94, "DD-PBE0": 4.08, "HISS": 3.84, "HSE06, relaxed": 2.99}, "calculated_static_permittivity_in_the_correction": 11.3, "charges": [{"charge": "+2", "starting_structures": "27, of which 4 went to another place or bonding", "has_settled_at_another_O_site": {"its_metals_(and_how_many_O_each_has)": "Ga at 1.80 Å (4 O), Zn at 1.96 Å (4 O), Zn at 2.00 Å (4 O)", "Bader_charge_e": -1.31, "electron's_potential_energy_over_the_mean_at_O_eV": 0.53}, "from_the_chosen_site_Å": 3.02, "film's_change": {"furthest_move": "O by 3.02 Å", "move_over_0.5_Å": "3 O, 1 Ga and 1 Zn", "bonds_broken": "2 Ga–O and 2 Zn–O", "bonds_made": "3 Ga–O and 1 Zn–O"}, "atoms_within_3.5_Å_xyz": "O -1.37 1.75 0.69; Zn -0.41 1.07 2.11; Zn -2.28 1.03 -0.76; Ga 1.62 -1.07 -1.99; O 0.05 -1.98 -2.24; O 2.21 -1.99 -0.44; O 0.01 2.17 -2.09; O -2.17 0.02 -2.40; O 2.48 0.52 -2.14; O 2.21 2.52 -0.08; Ga -1.74 -1.76 -2.26; Ga 1.79 2.18 -1.85; O -0.40 -0.29 3.42", "formation_energy_eV": {"r²SCAN": 3.58, "HSE06": 3.84, "DD-PBE0": 4.8, "HISS": 4.68, "HSE06, relaxed": 3.88}, "of_which_the_images'_correction_in_r²SCAN_eV": 0.41, "a_lower_form_one_hop_away": {"hop": "the vacancy moves", "barrier_in_r²SCAN_eV": 0.42, "formation_energy_eV": {"r²SCAN": 2.96, "HSE06": 3.26, "DD-PBE0": 4.28, "HISS": 4.27, "HSE06, relaxed": 3.31}}, "formation_energy_at_the_chosen_site,_before_it_settles_eV": {"r²SCAN": 5.36, "HSE06": 5.68, "DD-PBE0": 6.7, "HISS": 6.75}}, {"charge": "+1", "starting_structures": "6, of which 1 gave electrons to the conduction band", "trapped_electrons": {"of_the_highest_filled_level": "Ga with 3 O has 23% (and gains 0.42 e), Ga with 3 O has 16% (and gains 0.31 e)", "closest_of_those_metals": "Ga–Ga at 3.04 Å, against 3.22 in the perfect film"}, "film's_change": {"furthest_move": "O by 1.54 Å", "move_over_0.5_Å": "2 O and 1 Zn", "bonds_broken": "1 Ga–O and 2 Zn–O", "bonds_made": "1 Ga–O and 1 Zn–O"}, "trapped_electrons'_Kohn–Sham_level_eV": {"r²SCAN": -1.3, "HSE06": -1.97, "DD-PBE0": -3.0, "HISS": -2.61, "HSE06, relaxed": -1.89}, "formation_energy_eV": {"r²SCAN": 5.48, "HSE06": 5.66, "DD-PBE0": 6.25, "HISS": 6.5, "HSE06, relaxed": 5.69}, "of_which_the_images'_correction_in_r²SCAN_eV": 0.1}, {"charge": "0", "starting_structures": "28", "trapped_electrons": {"of_the_highest_filled_level": "Ga with 3 O has 18% (and gains 0.60 e), Ga with 3 O has 18% (and gains 0.61 e)", "closest_of_those_metals": "Ga–Ga at 2.57 Å, against 3.22 in the perfect film"}, "film's_change": {"furthest_move": "O by 1.57 Å", "move_over_0.5_Å": "2 O, 1 Zn and 1 Ga", "bonds_broken": "1 Ga–O and 2 Zn–O", "bonds_made": "1 Ga–O and 1 Zn–O"}, "atoms_within_3.5_Å_xyz": "Ga -0.62 0.90 -0.88; Ga -0.31 -1.59 -0.35; Ga 0.64 0.72 1.68; O -0.80 1.66 0.82; O 2.19 -0.27 1.26; O -1.61 -2.36 0.75; O 1.12 -2.75 0.09; O 0.18 2.31 -1.87; O -2.07 0.36 -2.11; O -0.70 -2.09 -2.12; O -0.32 -0.08 3.04; O 1.76 2.24 1.84; Zn 2.86 -1.92 0.44; Zn -1.37 -1.79 2.65", "trapped_electrons'_Kohn–Sham_level_eV": {"r²SCAN": -1.28, "HSE06": -2.01, "DD-PBE0": -3.04, "HISS": -2.63, "HSE06, relaxed": -2.01}, "formation_energy_eV": {"r²SCAN": 4.58, "HSE06": 4.47, "DD-PBE0": 4.59, "HISS": 4.99, "HSE06, relaxed": 4.47}, "a_lower_form_one_hop_away": {"hop": "the vacancy moves", "barrier_in_r²SCAN_eV": 1.67, "formation_energy_eV": {"r²SCAN": 3.47, "HSE06": 3.25, "DD-PBE0": 3.33, "HISS": 3.62, "HSE06, relaxed": 3.26}}}], "level_(+2/0)_from_the_conduction_edge_eV": {"r²SCAN": 0.5, "HSE06": 0.32, "DD-PBE0": -0.1, "HISS": 0.16, "HSE06, relaxed": 0.3}, "that_level_with_the_lower_forms_one_hop_away_eV": {"r²SCAN": 0.25, "HSE06": 0.0, "DD-PBE0": -0.48, "HISS": -0.32, "HSE06, relaxed": -0.03}, "stable_charge_at_the_conduction_edge,_before_any_hop": {"r²SCAN": "+2", "HSE06": "+2", "DD-PBE0": "0", "HISS": "+2", "HSE06, relaxed": "+2"}, "those_methods_agree_on_it": false, "levels_with_every_charge_at_the_chosen_site_eV": {"(+2/0)": {"r²SCAN": -0.39, "HSE06": -0.6, "DD-PBE0": -1.05, "HISS": -0.88}, "(+2/+1)": {"r²SCAN": 0.12, "HSE06": -0.01, "DD-PBE0": -0.45, "HISS": -0.24}, "(+1/0)": {"r²SCAN": -0.91, "HSE06": -1.19, "DD-PBE0": -1.66, "HISS": -1.51, "HSE06, relaxed": -1.21}}, "correlation_energy_U_there,_the_second_electron's_level_less_the_first's_eV": {"r²SCAN": -1.03, "HSE06": -1.18, "DD-PBE0": -1.21, "HISS": -1.27}, "notes": ["At charge +1, the program warns of unconfirmed_state in DD-PBE0.", "In HSE06, HISS and relaxed HSE06, the other charge is the stable one after that hop."], "note_on_the_runs": "A run of rough relaxations has up to four, with the time of all and the steps of the longest.", "run_times": ["rough r²SCAN relaxations of a search, in our DFT code, 47 runs (167 to 168 atoms): 55 to 899 s each on 8 vCPUs (AMD EPYC, Intel Xeon).", "relaxations with a learned potential, and not DFT, 2 runs (167 atoms): 4 to 5 s each on one shared H100.", "r²SCAN relaxation and single point, in our DFT code, 4 runs (167 atoms): 239 to 1,022 s each on 8 vCPUs (AMD EPYC, Intel Xeon).", "single points in HSE06, DD-PBE0, HISS, with the search for lower states, in our DFT code, 5 runs (167 to 168 atoms): 37 to 155 s each on one H200.", "HSE06 relaxation and single point, in our DFT code, 5 runs (167 to 168 atoms): 20 to 72 s each on one H200.", "rough r²SCAN relaxations of a search, in our DFT code, 3 runs (167 atoms): 174 to 307 s each on 4 vCPUs (AMD EPYC).", "the molecule O₂ in each method, in our DFT code (2 atoms): 68 s on one H200.", "r²SCAN force constants by finite differences, in our DFT code (168 atoms): 271 s on 8 vCPUs (AMD EPYC).", "rough r²SCAN relaxations of a search, in our DFT code (168 atoms): 7 s on one H200.", "r²SCAN relaxation and single point, in our DFT code (168 atoms): 17 s on one H200.", "single points in r²SCAN, HSE06, DD-PBE0, HISS, with the search for lower states, in our DFT code (168 atoms): 129 s on one H200.", "single points in HSE06, with the search for lower states, in our DFT code (168 atoms): 38 s on one H200."]}